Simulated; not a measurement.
{"formula": "C16H13Cl2P", "space_group": "P-1", "property": "band gap", "method": {"name": "HSE06, without phonons or spin–orbit coupling, but for the values that name the coupling", "program": "dft", "known_error": ""}, "notes": ["Coordinates of k are in the reciprocal axes of the conventional cell."], "structure": {"cell": {"a": 7.333, "b": 8.148, "c": 11.912, "alpha": 83.66, "beta": 84.9, "gamma": 85.86}, "sites": [["C", "2i", -0.0212, 0.3826, 0.1907], ["C", "2i", -0.0015, 0.0416, 0.1851], ["C", "2i", 0.0829, 0.8899, 0.7179], ["C", "2i", 0.0928, 0.7175, 0.7165], ["C", "2i", 0.0601, 0.3134, 0.0952], ["C", "2i", 0.0694, 0.1427, 0.0926], ["C", "2i", 0.1533, -0.0043, 0.6246], ["C", "2i", 0.2109, 0.0924, 0.547], ["C", "2i", 0.2514, 0.3771, 0.4657], ["C", "2i", 0.2768, 0.2065, 0.4575], ["C", "2i", 0.2803, 0.6723, 0.3978], ["C", "2i", 0.3157, 0.4928, 0.3794], ["C", "2i", 0.3652, 0.1517, 0.3581], ["C", "2i", 0.4082, 0.4349, 0.2806], ["C", "2i", 0.4288, 0.263, 0.2691], ["C", "2i", 0.4878, 0.804, 0.8377], ["H", "2i", -0.0272, 0.5154, 0.1931], ["H", "2i", 0.0049, 0.9086, 0.1841], ["H", "2i", 0.1574, 0.664, 0.6425], ["H", "2i", 0.118, 0.3925, 0.0235], ["H", "2i", 0.1338, 0.088, 0.0188], ["H", "2i", 0.1795, 0.4194, 0.5419], ["H", "2i", 0.1522, 0.69, 0.4504], ["H", "2i", 0.27, 0.7528, 0.3193], ["H", "2i", 0.3466, 0.7709, 0.8591], ["H", "2i", 0.3824, 0.0203, 0.35], ["H", "2i", 0.3901, 0.7144, 0.442], ["H", "2i", 0.435, 0.2436, 0.0901], ["H", "2i", 0.4893, 0.9385, 0.829], ["P", "2i", 0.4894, 0.4403, 0.8417], ["Cl", "2i", 0.284, 0.7093, 0.105], ["Cl", "2i", 0.3535, 0.2707, 0.7659]], "relaxed_in": "r²SCAN+rVV10", "starting_structure": "a measured one from the Crystallography Open Database"}, "values": {"band_gap_eV": 2.78, "gap_type": "direct", "valence_top_at": "zone-boundary point k = (0.5, 0.5, 0.5)", "conduction_bottom_at": "zone-boundary point k = (0.5, 0.5, 0.5)", "least_direct_gap_eV": 2.78, "band_gap_with_spin_orbit_eV": 2.78}, "ground_state": {"method": "r²SCAN+rVV10", "program": "dft", "energy_above_hull_meV_per_atom": 199, "band_gap_eV": 2.18, "magnetic_order": "none"}, "notes_on_the_results": {"notes": ["Spin–orbit coupling doesn't change the gap in r²SCAN on this structure, and so is taken not to change HSE06's.", "The remaining notes are on the crystal's structure and ground state.", "Its volume ends 8% smaller than in the measured structure from which it began. The calculation leaves out thermal and zero-point expansion."]}, "run_times": {"this_property": ["HSE06 single point with band energies (64 atoms, 18 k-points, bands at 6 k-points): 73 s on 32 vCPUs (Intel Xeon).", "r²SCAN single point, 2 runs (64 atoms): 14 s (64 k-points) and 17 s (18 k-points) on 16 vCPUs.", "r²SCAN single point with band energies, 3 runs (64 atoms, 18 k-points): from 17 s (bands at 15 k-points) to 33 s (bands at 85 k-points) on 16 vCPUs (Intel Xeon), summing to 71 s.", "r²SCAN+SOC single point with band energies (64 atoms, 18 k-points, with a search for the band edges over many further k-points): 31 s on 16 vCPUs (Intel Xeon).", "Together these used 74 vCPU-minutes.", "Of these, the runs added for a study of the band edges with spin–orbit coupling (methods run: r²SCAN, r²SCAN+SOC) used 35 vCPU-minutes.", "A calculation may also rest on runs that weren't added for it."]}}